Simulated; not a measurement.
{"formula": "Ca2ZnAs2", "space_group": "Cmc2_1", "property": "electric field gradients and quadrupole couplings", "method": {"name": "r²SCAN", "program": "our DFT code", "known_error": "In our tests on 74 crystals, 83 quadrupole couplings of various elements lay typically 10% from the measured ones, and within 25% four times in five, though small ones can be far off."}, "notes": ["The gradients are for atoms at rest. Vzz is the tensor's principal value of largest size. A coupling is the size of eQVzz/h, for the isotope's tabulated quadrupole moment Q (Stone, IAEA, INDC(NDS)-0833, 2021). A site's number counts its element's sites in the structure's order.", "The remaining notes are on the crystal's structure and ground state.", "The gap in r²SCAN is typically 20 to 30% too narrow, by our tests."], "caution": "Some of these results are doubtful; see the notes after them.", "values": {"sites": {"Ca1": {"Vzz_1e21_V_per_m2": 1.24, "asymmetry": 0.3, "isotope": "43Ca", "quadrupole_coupling_size_MHz": 1.22, "highest_NQR_line_MHz": 0.259}, "Ca2": {"Vzz_1e21_V_per_m2": 1.78, "asymmetry": 0.21, "isotope": "43Ca", "quadrupole_coupling_size_MHz": 1.76, "highest_NQR_line_MHz": 0.375}, "Zn": {"Vzz_1e21_V_per_m2": -2.65, "asymmetry": 0.95, "isotope": "67Zn", "quadrupole_coupling_size_MHz": 7.82, "highest_NQR_line_MHz": 2.08}, "As1": {"Vzz_1e21_V_per_m2": -10.7, "asymmetry": 0.48, "Vzz_axis": "at 85° to its shortest bond (to Zn)", "isotope": "75As", "quadrupole_coupling_size_MHz": 80.4, "highest_NQR_line_MHz": 41.7}, "As2": {"Vzz_1e21_V_per_m2": 11.6, "asymmetry": 0.87, "Vzz_axis": "at 34° to its shortest bond (to Zn)", "isotope": "75As", "quadrupole_coupling_size_MHz": 87.4, "highest_NQR_line_MHz": 48.9}}}, "structure": {"cell": {"a": 4.188, "b": 15.888, "c": 7.13}, "sites": [["Ca", "4a", 0, 0.0303, 0], ["Ca", "4a", 0, 0.2037, 0.3334], ["Zn", "4a", 0, 0.4063, 0.1542], ["As", "4a", 0, 0.1706, 0.7426], ["As", "4a", 0, 0.4361, 0.7914]], "relaxed_in": "r²SCAN", "starting_structure": "a calculated one, made by putting other elements into a structure from the Materials Project or the Crystallography Open Database and relaxing it with the learned potential PET-OMat"}, "ground_state": {"method": "r²SCAN", "program": "our DFT code", "energy_above_hull_meV_per_atom": 0, "magnetic_order": "none"}, "notes_on_the_results": {"notes": ["By Löwdin's projections, As1's p orbital along the axis of Vzz holds 1.55 electrons, and the two across it 1.45 each on average; As2's p orbital along the axis of Vzz holds 1.40 electrons, and the two across it 1.48 each on average. These counts move charge from anions to cations, so they compare only between sites with like neighbours, and to about 0.03 electron. In our tests an imbalance of under 0.2 electron followed the gradient poorly.", "Where the asymmetry is near 1, Vzz's sign and axis say little.", "The remaining notes are on the crystal's structure and ground state.", "Only estimates put some other structures of this formula higher, so one may still be lower. They rest partly on a stored DFT result in ABINIT's r²SCAN, shifted by a fit to the scale of our DFT code's r²SCAN, and partly on a structure that a learned potential relaxed, and DFT didn't."]}, "run_times": {"this_property": ["Our DFT code, r²SCAN single point with electric field gradients (10 atoms, 162 k-points): 24 s on 4 vCPUs (AMD EPYC).", "Our DFT code, r²SCAN single point (10 atoms, 162 k-points): 30 s on 4 vCPUs (AMD EPYC).", "Together these used 3.6 vCPU-minutes."]}}